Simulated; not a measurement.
{"formula": "BaSn2S5", "space_group": "Pccn", "property": "band gap", "method": {"name": "HSE06, without phonons or spin–orbit coupling, but for the values that name the coupling", "program": "dft", "known_error": "In our tests on 150 semiconductors to which it gave 1 to 4 eV, HSE06 missed the measured gap by 0.3 eV on average, and was up to about 1 eV too narrow in ionic ones."}, "notes": ["HSE06's band edges were sought on its k-mesh, at points where the ground state's bands lie at or near their edges, and where its own levels pointed to a narrower gap. So a place that symmetry doesn't fix is usually taken from those bands, and is only rough.", "The change that spin–orbit coupling makes to the gap is from HSE06 made self-consistent with it.", "Coordinates of k are in the reciprocal axes of the conventional cell."], "structure": {"cell": {"a": 6.673, "b": 10.693, "c": 11.352}, "sites": [["Ba", "4c", 0.25, 0.25, 0.1979], ["Sn", "8e", 0.2463, 0.5597, 0.4716], ["S", "4d", 0.25, 0.75, 0.3438], ["S", "8e", 0.0499, 0.5287, 0.6505], ["S", "8e", 0.0708, 0.1357, 0.4364]], "relaxed_in": "r²SCAN+rVV10", "starting_structure": "a measured one from the Crystallography Open Database"}, "values": {"band_gap_eV": 2.5, "gap_type": "indirect", "valence_top_at": "near k = (0, 0, 0.39)", "conduction_bottom_at": "Γ", "least_direct_gap_eV": 2.56, "least_direct_gap_at": "Γ", "band_gap_with_spin_orbit_eV": 2.5, "least_direct_gap_with_spin_orbit_eV": 2.56}, "measured": ["Measured on BaSn2S5 (orthorhombic): band gap 2.35 eV (single crystal, approximate value)."], "ground_state": {"method": "r²SCAN+rVV10", "program": "dft", "energy_above_hull_meV_per_atom": 6, "band_gap_eV": 1.97, "band_gap_with_spin_orbit_eV": 1.97, "magnetic_order": "none"}, "notes_on_the_results": {"notes": ["At their nearest, the two edges' k-points lie 0.22 Å⁻¹ apart."]}, "run_times": {"this_property": ["HSE06 single point with band energies, 2 runs (32 atoms): 24 s (8 k-points, bands at 1 k-point) and 34 s (12 k-points, bands at 3 k-points) on 32 vCPUs (AMD EPYC).", "HSE06+SOC single point with band energies (32 atoms, 8 k-points, bands at 1 k-point): 8.1 min on 32 vCPUs (Intel Xeon).", "Together these used 4.8 vCPU-hours."]}}